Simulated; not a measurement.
{"formula": "W3Te2Se4", "space_group": "P-6m2", "property": "point defect", "of": {"defect": "Re on W's site", "site": ["W", "1a", 0, 0, 0]}, "method": {"name": "r²SCAN+rVV10 supercell at one k-point, searched from several starting structures in PBEsol, corrected for its size, and set against HSE06's band edges", "program": "VASP 6.6.1, with our DFT code for the band edges and the permittivity, and pydefect 0.10.1 for the correction"}, "notes": ["Charges from +3 to −1 were calculated, in a supercell of 81 atoms whose images lie 10.1 Å apart. There, at one mean-value k-point, away from Γ, VASP relaxed 19 defect structures with PBEsol, and then, with r²SCAN+rVV10, the best at each charge that the defect held. A relaxation stops, often at its first step in the second functional, once it is predicted to gain under 4 meV more in the first or 8 meV in the second, and that gain is counted. One that runs out of steps may have up to 50 meV left. The size correction (after Kumagai and Oba) uses a static permittivity of 6.0 to 16.1 by axis. Of two sites it is on the one that is lowest at a charge of +3, by 0.36 eV in PBEsol. Its other charges were started only there, and on another site its levels may differ.", "Where Re has a partly filled d or f shell, its levels are less sure, since r²SCAN misplaces such a shell.", "Each charge's spin was chosen at a k-point that splits degenerate levels, and in PBEsol unless another came close there, so a higher one may be the true one. Only the nearest neighbours are listed, so longer bonds may be left out.", "Spin–orbit coupling is left out, though it is strong in the 5d shell of Re, so any level or spin that involves that shell is less sure.", "The remaining notes are on the crystal's structure and ground state.", "Without spin–orbit coupling, a narrow gap in r²SCAN+rVV10 of a compound of Sb, Te, Hg or Tl can be too wide as well as too narrow.", "With spin–orbit coupling a gap in r²SCAN+rVV10 is usually too narrow, so it needn't be nearer the real one than the gap without."], "caution": "Some of these results are doubtful; see the notes after them.", "values": {"host_band_gap_eV": 1.09, "stable_charges": [1, 0], "transition_levels": [{"charges": "+1/0", "above_valence_band_eV": 1.04, "below_conduction_band_eV": 0.05, "kind": "shallow donor"}], "formation_energy_with_fermi_level_at_valence_band_top_eV": {"+1": -0.09, "0": 0.95}, "formation_energy_with_fermi_level_in_mid_gap_eV": 0.45, "growth_for_these_energies": {"favours_the_defect": "most", "chemical_potentials_from_elements_at_0_K_eV": {"Re": -0.19, "W": 0.0}, "in_equilibrium_with": ["the phases into which the crystal would decompose, in its place", "elemental W", "solid WTe₂ from the Materials Project", "solid Re₂Te₅"]}}, "structure": {"cell": {"a": 3.373, "c": 20.91}, "sites": [["W", "1a", 0, 0, 0], ["W", "2h", "1/3", "2/3", 0.3295], ["Te", "2h", "1/3", "2/3", 0.0893], ["Se", "2g", 0, 0, 0.251], ["Se", "2g", 0, 0, 0.4079]], "relaxed_in": "r²SCAN+rVV10", "starting_structure": "a calculated one from the Alexandria database"}, "ground_state": {"method": "r²SCAN+rVV10", "program": "our DFT code", "energy_above_hull_meV_per_atom": 50, "magnetic_order": "none"}, "notes_on_the_results": {"notes": ["Aligned by the mean electrostatic potential, HSE06's valence-band top lies 0.15 eV below r²SCAN+rVV10's, and its conduction-band bottom 0.14 eV above r²SCAN+rVV10's, whose gap is 0.80 eV with the supercell's settings. These values leave out spin–orbit coupling, which narrows the ground state's gap by 0.24 eV. Unless it is said below, a deep level stays put while those edges move, so its depth changes by that edge's shift.", "The level (+1/0) is shallow: no deeper state of its electron was found by a search that began in PBEsol, and a hydrogen-like model with a calculated band mass of 0.48 free-electron masses binds it by roughly 0.049 eV.", "At a charge of +1, it has 6 Te at 2.67 Å, where W had 6 Te at 2.70 Å.", "These energies put the crystal 50 meV per atom above its competing phases of other formulas, so it is taken as level with them, which narrows the chemical potentials' range or fixes them.", "With the Fermi level at the valence-band top, the formation energy is 2.36 eV at a charge of −1. By these runs that charge is never stable, and in a larger cell the defect may not keep it.", "With the Fermi level less than 0.09 eV above the valence-band top its energy is below zero, so it would form until it had pushed the Fermi level back."], "on_the_method": {"known_error": "Twenty donors' levels were 0.15 eV from measured ones on average, but the seven deeper than 0.1 eV were 0.4 off and the worst 1.4; formation energies were 0.5 eV off for Schottky and Frenkel pairs, nearly all in halides, and a like calculation of neutral oxygen vacancies was 0.8 eV off."}}, "run_times": {"this_property": ["Our DFT code, r²SCAN single point, 2 runs (9 atoms): 12 s (98 k-points) and 16 s (242 k-points) on 4 vCPUs (AMD EPYC).", "Our DFT code, r²SCAN single point with band energies, 2 runs (9 atoms, 98 k-points): 12 s (bands at 6 k-points) and 16 s (bands at 39 k-points) on 4 vCPUs (AMD EPYC).", "Our DFT code, HSE06 single point with band energies (9 atoms, 128 k-points, bands at 3 k-points): 1.8 min on 16 vCPUs (AMD EPYC).", "Our DFT code, r²SCAN single point with band energies (9 atoms, 162 k-points, bands at 4 k-points): 12 s on 4 vCPUs (AMD EPYC).", "Our DFT code, r²SCAN DFPT Γ-point phonons, permittivity and Born charges with their ground state (9 atoms, 242 k-points, further k-points of its own for the field's response): 75 s on 16 vCPUs (AMD EPYC).", "pydefect, finite-size charge corrections, 24 runs: 2 to 9 s each on 4 vCPUs, summing to 85 s.", "Its runs, timed or not, include those on the perfect crystal, and any on an element, but not those behind its hull of competing phases."]}}